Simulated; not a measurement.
{"property": "XPS core-level shifts at a defect", "host": "monoclinic HfO₂", "formula": "HfO2", "space_group": "P2_1/c", "defect": "Ta on a site of Hf next to an interstitial N", "symbol": "Ta_Hf–N_i(0)", "charge": 0, "series": ["Core-level shifts of N in monoclinic HfO₂", "Core-level shifts of Ta in monoclinic HfO₂", "Core-level shifts of the host's atoms around a guest on a site of Hf next to an interstitial N in monoclinic HfO₂"], "method": "Every value is calculated by DFT, and not measured, in the plane-wave PAW program VASP 6.6.1. The cell has 144 sites, on a lattice from r²SCAN in our DFT code, with one mean-value k-point, a cutoff of 410 eV and the PAW files Hf_sv_GW, N, O and Ta_pv. The start is the lowest state of this charge in an earlier search of many sites, shapes and spins, in r²SCAN and HSE06. Its relaxation is in the meta-GGA r²SCAN, as a closed shell. That state's bonds, charges and core levels are used to choose at most three atoms, within 5.5 Å of the defect. On that structure, r²SCAN, the screened hybrid HSE06 and the GGA PBEsol give each one's binding energy as the difference of two total energies (ΔSCF), without and with a whole core hole. Its electron leaves the cell, the valence electrons relax, and the atoms and the other core electrons are held. The hole has no spin, and there is no spin–orbit coupling. Such an energy holds a constant of the PAW file, so only its shift is given, from a reference in the same supercell. Our own code aligns each cell with the perfect one by its far atoms' core levels, and takes out the potential of a charged defect's images, as Kumagai and Oba's point charges (Phys. Rev. B 89, 195205) in the crystal's calculated static permittivity. Bader charges are from critic2, with the smooth valence density summed in the whole density's basins, so they can differ from all-electron ones. The warm-ups start from neutral atoms' density, which in a charged cell draws a harmless warning from VASP's mixer (BRMIX).", "definitions": "A positive shift is to a higher binding energy. It's that between two peaks of one sample, with one Fermi level, in the limit of few defects. A defect that moves the Fermi level also moves all the peaks together, which isn't counted. A charged defect's own potential is counted, with no screening by free carriers or by a nearby defect of the other sign. The initial-state part is from the Kohn–Sham core level in the ground state, and the screening part is the rest, which is negative where the electrons screen the hole better than at the reference. The final state is the one that an SCF with a closed shell reached, and there are no satellites, widths or intensities. Few atoms lie beside a dilute defect, so a shift doesn't show that its peak could be seen. A small v is a vacancy.", "lab_check": "This method missed its lab check, whose mark was a mean miss of 25%. On 36 shifts of a host's atom with one or two known bonds changed, r²SCAN's mean miss was 0.63 eV, or 56% of the measured shifts' mean size (59% in HSE06 and 52% in PBEsol). Of the 34 that were measured at 0.3 eV or more, it gave 33 the right sign and 1 almost no shift, but it gave the smaller shift of Si–H in silicon the wrong sign. All are lines of O, C, Si, Ge or As, so no metal's line was checked, and none was measured at a lone defect in a bulk crystal. They are of the same bond at a surface, at an interface or in a film, where its strain, screening and charge differ. Our shift was too large in 13 of the 14 where our defect was charged (mostly O–H), and too small in 15 of the 22 where it was neutral. On 6 shifts between two forms of a guest, mostly in heavily doped or implanted samples, r²SCAN's mean miss was 2.55 eV (89%), with every sign right. Most of that miss is from two shifts in SiO₂ between forms of opposite charge, which it made about 2.5 times too large.", "known_error": "In our tests in r²SCAN, a cell about twice as large moved 35 shifts at 16 charged defects by a mean 0.02 eV (1.5% of their mean size) and at most 0.08, and 12 shifts at 6 neutral ones by a mean 0.04 eV (6%) and at most 0.15, at a deep defect in silicon. A cutoff of 600 eV with harder PAW files for the light elements moved 20 shifts by a mean 0.01 eV (0.7%). Like atoms' core levels in the perfect cells differ by up to 0.04 eV, and mostly by under 0.01, so a shift of under 0.1 eV means little. Searching 61 defects again, with three times the random moves, found a lower state at 7 of their 183 stable charges (4%).", "notes": ["In our test on one pair of gas molecules, the frozen core of this PAW file for Ta made the Ta 4f shift 16% larger than all-electron ΔSCF's in PySCF."], "lines": [{"line": "N 1s", "atom": "N2", "which": "the defect's own N", "neighbours_in_r²SCAN": "1 O at 1.49 Å, 1 Ta at 2.04 Å and 2 Hf at 2.16 to 2.22 Å", "Bader_charge_in_r²SCAN_e": -0.89, "against": "the line of N_O(-1) in the same crystal", "shift_eV": {"r²SCAN": 2.73, "HSE06": 2.76, "PBEsol": 2.61}, "agreement_between_methods": "The three methods agree on the sign. They span 0.15 eV, or 6% of their mean size.", "parts_in_r²SCAN_eV": {"initial_state": 2.49, "screening": 0.24}, "alignment_and_images_included_in_r²SCAN_eV": 0.18, "reference_sites_in_r²SCAN": [{"neighbours": "4 Hf at 2.10 to 2.17 Å and 4 O at 2.57 to 2.70 Å", "Bader_charge_e": -1.7}]}, {"line": "Ta 4f", "atom": "Ta3", "which": "the defect's own Ta", "neighbours_in_r²SCAN": "7 O at 1.99 to 2.30 Å and 1 N at 2.04 Å", "Bader_charge_in_r²SCAN_e": 2.86, "against": "the line of Ta_Hf(+1) in the same crystal", "shift_eV": {"r²SCAN": -0.75, "HSE06": -0.81, "PBEsol": -0.71}, "agreement_between_methods": "The three methods agree on the sign. They span 0.10 eV, or 13% of their mean size.", "parts_in_r²SCAN_eV": {"initial_state": -0.65, "screening": -0.1}, "alignment_and_images_included_in_r²SCAN_eV": -0.13, "reference_sites_in_r²SCAN": [{"neighbours": "7 O at 1.94 to 2.21 Å", "Bader_charge_e": 2.94}]}, {"line": "O 1s", "atom": "O1", "which": "part of the defect itself, on no site of O's own or sharing one", "neighbours_in_r²SCAN": "1 N at 1.49 Å, 1 Ta at 2.02 Å and 2 Hf at 2.18 to 2.67 Å", "Bader_charge_in_r²SCAN_e": -0.82, "against": "the mean line of O's sites in the perfect crystal", "shift_eV": {"r²SCAN": 1.38, "HSE06": 1.39, "PBEsol": 1.41}, "agreement_between_methods": "The three methods agree on the sign. They span 0.03 eV, or 2% of their mean size.", "parts_in_r²SCAN_eV": {"initial_state": 1.54, "screening": -0.16}, "alignment_and_images_included_in_r²SCAN_eV": 0.01, "reference_sites_in_r²SCAN": [{"share": 0.5, "neighbours": "4 Hf at 2.14 to 2.25 Å", "Bader_charge_e": -1.35, "shift_from_the_mean_eV": 0.24}, {"share": 0.5, "neighbours": "3 Hf at 2.04 to 2.14 Å", "Bader_charge_e": -1.29, "shift_from_the_mean_eV": -0.24}]}], "structure_in_r²SCAN": {"shape": "One O lies between the sites, with 1 N at 1.49 Å, 1 Ta at 2.02 Å, 2 Hf at 2.18 to 2.67 Å and 6 O at 2.31 to 2.81 Å. One N lies on a 3-fold site of O, with 1 O at 1.49 Å, 1 Ta at 2.04 Å and 2 Hf at 2.16 to 2.22 Å. One Ta lies on a 7-fold site of Hf, with 7 O at 1.99 to 2.30 Å and 1 N at 2.04 Å. The site of O that holds N is of kind 2 of 2, which has 3 Hf at 2.04 to 2.14 Å in the perfect crystal.", "largest_force_eV_per_Å": 0.02, "triplet_above_the_closed_shell_at_this_structure_and_k_point_eV": 3.38, "nearest_and_most_shifted_atoms": {"columns": "atom, x, y and z (Å from the defect's middle), Bader charge (e), and initial-state shift (eV; Hf 4f, N 1s, O 1s and Ta 4f) from its own site in the perfect crystal, or for one of the defect's own atoms from its reference", "rows": ["O1 -0.471 -0.219 0.818 -0.82 +1.54", "N2 -0.315 0.919 -0.130 -0.89 +2.49", "Ta3 0.786 -0.700 -0.688 +2.86 -0.65", "O4 -0.815 -1.822 -1.040 -1.25 +0.35", "O5 1.454 -2.119 0.698 -1.32 +0.19", "O6 0.101 -0.074 -2.584 -1.27 +0.19", "O7 2.329 0.426 -1.610 -1.33 +0.21", "Hf8 -2.189 1.995 -0.258 +2.61 -0.09", "O9 1.858 -2.178 -1.856 -1.34 +0.18", "Hf10 0.326 1.477 1.924 +2.62 -0.05", "O11 1.993 0.373 0.944 -1.33 -0.07", "O12 -1.004 0.286 3.010 -1.27 -0.39", "O13 -1.367 2.613 1.615 -1.29 -0.02", "O14 -1.346 -2.571 1.673 -1.29 +0.00", "Hf15 -2.465 -1.018 2.403 +2.66 +0.13", "O16 -0.938 3.442 -0.954 -1.28 +0.05", "O17 -1.307 0.794 5.449 -1.28 -0.17"]}, "references": {"N_O(-1)": "One N lies on a 4-fold site of O, with 4 Hf at 2.10 to 2.17 Å and 4 O at 2.57 to 2.70 Å. The site of O that holds N is of kind 1 of 2, which has 4 Hf at 2.14 to 2.25 Å in the perfect crystal.", "Ta_Hf(+1)": "One Ta lies on a 7-fold site of Hf, with 7 O at 1.94 to 2.21 Å."}, "primitive_cell_Å": ["5.1136 0.0000 -0.0068", "0.0000 5.1816 0.0000", "-0.8647 0.0000 5.2237"], "supercell_matrix": [[-1, 2, -1], [1, 2, 1], [2, -1, -1]], "nearest_image_Å": 12.4}, "run_times": ["r²SCAN relaxation in VASP, with core levels and a triplet's single point, 3 runs (144 to 145 atoms): 472 to 895 s each on 16 vCPUs (AMD EPYC).", "r²SCAN relaxation of the perfect cell in VASP, with core levels and Bader charges (144 atoms): 341 s on 16 vCPUs (AMD EPYC).", "r²SCAN single point in VASP, and its Bader charges in critic2, 4 runs (144 to 145 atoms): 268 to 332 s each on 16 vCPUs (AMD EPYC, Intel Xeon).", "r²SCAN single points without a core hole and with each, in VASP, from a semilocal warm-up, 4 runs (144 to 145 atoms): 404 to 1,034 s each on 16 vCPUs (AMD EPYC, Intel Xeon).", "HSE06 single point without a core hole, in VASP, from a semilocal warm-up, 4 runs (144 to 145 atoms): 1,096 to 1,951 s each on 16 vCPUs (AMD EPYC, Intel Xeon).", "HSE06 single point with a core hole, in VASP, from a semilocal warm-up, 7 runs (144 to 145 atoms): 1,254 to 2,022 s each on 16 vCPUs (AMD EPYC, Intel Xeon).", "PBEsol single points without a core hole and with each, in VASP, from a semilocal warm-up, 4 runs (144 to 145 atoms): 313 to 704 s each on 16 vCPUs (AMD EPYC).", "PBEsol single point without a core hole, in VASP, from a semilocal warm-up (144 atoms): 222 s on 16 vCPUs (AMD EPYC)."]}